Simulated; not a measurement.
{"formula": "SrAlH5", "space_group": "Pbcm", "property": "refractive index and optical absorption", "method": {"name": "r²SCAN by independent particles, moved to HSE06's gap, without excitons, local fields, phonons or spin–orbit coupling", "program": "dft", "known_error": "In our tests on 54 crystals with direct gaps over 1.2 eV, it missed the refractive index measured below the gap by 3% on average, while Abbe numbers were about a quarter too high, and absorption near the edge was often only half the measured."}, "notes": ["The onsets share the error of HSE06's gap. In our tests on 150 semiconductors to which it gave 1 to 4 eV, HSE06 missed the measured gap by 0.3 eV on average, and was up to about 1 eV too narrow in ionic ones.", "Coordinates of k are in the reciprocal axes of the conventional cell.", "The remaining notes are on the crystal's structure and ground state.", "A real form can lie above another if it is made at high pressure or temperature. DFT can also misrank two forms, as r²SCAN puts rutile above anatase, and hcp Co above bcc.", "The gap in r²SCAN is typically 20 to 30% too narrow, by our tests."], "structure": {"cell": {"a": 4.633, "b": 12.482, "c": 5.023}, "sites": [["Sr", "4d", 0.2227, 0.0966, 0.25], ["Al", "4d", 0.2212, 0.8358, 0.25], ["H", "4c", 0.9527, 0.25, 0], ["H", "4d", 0.0993, 0.4077, 0.25], ["H", "4d", 0.4871, 0.2617, 0.25], ["H", "8e", 0.3185, 0.5785, 0.5022]], "relaxed_in": "r²SCAN", "starting_structure": "a measured one, of the deuterated compound, from the Crystallography Open Database"}, "values": {"refractive_index_at_long_wavelengths": 2.0, "electronic_permittivity": 4.01, "refractive_index_at_589_nm": 2.07, "refractive_index_at_589_nm_by_polarisation": {"along a": 2.04, "along b": 2.07, "along c": 2.09}, "birefringence_at_long_wavelengths": 0.042, "birefringence_at_589_nm": 0.047, "abbe_number": 22, "onset_of_direct_absorption_at_1_per_μm_eV": 4.63, "onset_above_band_gap_eV": 0.78, "onset_of_direct_absorption_at_10_per_μm_eV": 5.04, "direct_absorption_at_589_nm_per_μm": 0, "efficiency_of_an_ideal_solar_cell_0.5_μm_thick_by_direct_absorption_percent": 0.0}, "ground_state": {"method": "r²SCAN", "program": "dft", "energy_above_hull_meV_per_atom": 8, "magnetic_order": "none"}, "notes_on_the_results": {"notes": ["Every transition is moved up by 0.52 eV, which makes the least direct gap 4.37 eV, as in HSE06. The band gap in HSE06 is 3.85 eV, and without phonons nothing is absorbed between the two.", "The transition across r²SCAN's least direct gap, at a point near k = (0.5, 0, 0.06), is forbidden or nearly so: its Kane energy 2|p|²/m is under 0.01 eV. The first transition at that point whose mean Kane energy is 1 eV or more lies 0.60 eV higher.", "Some polarisation reaches 1 per μm at 4.60 eV, and at 4.90 eV all of them do, a spread of 0.30 eV. By axis, it is first reached at 4.73 eV along a, 4.90 eV along b and 4.60 eV along c.", "Up to 11 eV, the mean ε₂, smoothed, has a peak of 7.6 at 7.1 eV.", "The remaining notes are on the crystal's structure and ground state.", "The crystal lies 8 meV per atom above another structure of this formula, one from the Materials Project in space group P2_12_12_1."]}, "run_times": {"this_property": ["HSE06 single point with band energies (28 atoms, 18 k-points, bands at 8 k-points): 19 s on 16 vCPUs (AMD EPYC).", "r²SCAN single point with independent-particle optics, 2 runs (28 atoms, 60 k-points): 15 s (1 k-point for the optics, 64 empty bands) and 2.2 min (90 empty bands) on 4 vCPUs (AMD EPYC).", "Together these used 15 vCPU-minutes."]}}